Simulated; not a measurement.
{"formula": "In3Ga7", "space_group": "C2/m", "property": "Bader charges", "method": {"name": "r²SCAN, with Bader's analysis of the density", "program": "our DFT code", "known_error": "In our tests on over 100 crystals, our DFT code's and VASP's mean charges of an element differed by 0.01 e in the median, and by about 0.3 e at most, in perchlorates, where our DFT code's match a calculation with all the electrons."}, "notes": ["Sites are numbered by element in the order of the structure's list, and are given only where an element's atoms differ by 0.05 e or more.", "A Bader charge is not an oxidation state: in a salt it's usually smaller, and in an alloy it also counts how the atoms share the space.", "Our own script averages the atoms' charges, and gives any maximum of the density on a bond between two like atoms of a non-metal or metalloid to those atoms.", "Electrons between the atoms, as in an electride, count as an atom's unless the density has a maximum there."], "caution": "The crystal's structure or ground state is in some doubt; see the notes after the results.", "values": {"mean_charges_e": {"In": 0.18, "Ga": -0.08}, "charges_of_unlike_sites_e": {"Ga1": -0.03, "Ga2": -0.03, "Ga3": -0.15, "Ga4": -0.08}, "mean_basin_volumes_Å3": {"In": 24.3, "Ga": 19.8}}, "structure": {"cell": {"a": 10.789, "b": 4.7, "c": 8.87, "beta": 109.64}, "sites": [["In", "2a", 0, 0, 0], ["In", "4i", 0.2332, 0, 0.8088], ["Ga", "2c", 0, 0, 0.5], ["Ga", "4i", 0.1931, 0, 0.3518], ["Ga", "4i", 0.411, 0, 0.1285], ["Ga", "4i", 0.4181, 0, 0.5915]], "relaxed_in": "r²SCAN", "starting_structure": "a calculated one from the Alexandria database"}, "ground_state": {"method": "r²SCAN", "program": "our DFT code", "energy_above_hull_meV_per_atom": 91, "magnetic_order": "none"}, "notes_on_the_results": {"notes": ["The remaining notes are on the crystal's structure and ground state.", "Started from a learned potential's guess instead, DFT relaxes the crystal into another form, with space group C2/m and 21.58 Å³ per atom, which is 6 meV per atom lower, and which the energy above the hull doesn't count."]}, "run_times": {"this_property": ["Our DFT code, r²SCAN single point with Bader charges (10 atoms, 480 k-points): 16 s on 16 vCPUs (AMD EPYC)."]}}